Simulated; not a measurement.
{"property": "hyperfine couplings of a paramagnetic defect, as ESR and ENDOR would see them", "host": "anatase TiO₂", "formula": "TiO2", "defect": "Al on a site of Ti", "symbol": "Al_Ti", "charge": 0, "spin_S": "1/2", "method": "Every coupling is calculated by DFT, and not measured, in the plane-wave PAW program VASP 6.6.1 (a patched build), with the tensors as in Szász, Hornos, Marsman and Gali (Phys. Rev. B 88, 075202). Each is under its method's name: the screened hybrid HSE06; DD-PBE0, an unscreened hybrid with a share of 1/ε∞ = 0.166 of exact exchange (with ε∞ from r²SCAN in our DFT code); the meta-GGA r²SCAN; or the GGA PBEsol. With less exact exchange a trapped carrier tends to spread further. The cell has 162 sites, on r²SCAN's lattice from our DFT code, with the Γ point alone, a cutoff of 400 eV and the PAW files Al_GW, O and Ti_sv. The starting structure and the spin came from an earlier search over sites, shapes and spins, in r²SCAN and HSE06 in our DFT code. HSE06 relaxed it at that spin, aiming at forces under 0.05 eV/Å. Each method was then made self-consistent at that one structure and spin, from HSE06's orbitals. The contact term includes VASP's perturbative term for the core's polarisation at O and Ti, which VASP finds with a GGA's potential in every method. It leaves out the frozen core's polarisation at Al. The calculation is scalar-relativistic, with no spin–orbit coupling, and so has no g shift and no orbital term. It has no vibrations either. Nuclear spins, moments and abundances are from EasySpin's table, after Stone (IAEA INDC(NDS)-0658 and 0650).", "lab_check": "For nuclei other than transition-metal guests' own, the method passed its check against 73 measured couplings of 45 centres: HSE06's median error in a coupling's size was 7%, with 65 within 30%. DD-PBE0's was 7%, r²SCAN's 10% and PBEsol's 19%. HSE06's median error in 16 measured quadrupole couplings' sizes was 8%, and 58 of 71 centres had the point group of their source's model. Signs weren't checked, and many of the measured values were read from abstracts or from others' tables. Another 8 measured centres have no finished calculation. This centre was among the measured ones, and HSE06's error in size was +8% for the coupling of Al that it puts at 18.3 MHz.", "known_error": "In tests in HSE06 on a few centres, the largest coupling of the atom with the most spin changed by up to 7% in a cell twice as large (5 centres, in SiC, AlN, Si₃N₄ and HfO₂), by up to 3% with a higher cutoff and finer grids (9 centres), and by under 1% when relaxed further (10). In the first two of those tests, weaker couplings changed by up to 11% and 6%. All of those were at the Γ point. For five more centres in smaller cells of InGaZnO₄, In₂O₃ and ZnO, three of them at a mean-value point, the higher cutoff and finer grids changed none by over 4%. In narrower gaps the spin reaches further, and the errors are larger: for Se⁺ in Si, in PBEsol, 512 sites on a mesh changed the nearest Si's coupling by about 20%, and a weaker one by over a factor of two. Each PAW file was tested on a few small radicals or free ions, against all-electron X2C in PySCF in the same functional, with the coupling's operator by our own code. Each isotope below has VASP's error in a for the worst test with s-like spin, and for the worst with pure p or d spin, whose a comes from polarisation alone, where there was such a test. Those errors are percentages of the all-electron HSE06 value, and a positive one lies on the side away from zero. With p or d spin, much of r²SCAN's and PBEsol's difference from HSE06 in a is this error in the core's treatment, so b and the atoms' spins compare the functionals more fairly. The field gradients weren't tested in that way. Quadrupole couplings of B, Zn, Ga, Ge and In may be somewhat off. Searching 61 defects again, with three times the random moves, found a lower state at 7 of their 183 stable charges (4%).", "definitions": "Couplings are for H = S·A·I, with the state's whole spin S, and include the sign of the isotope's magnetic moment. The isotropic part a is the contact term. The axial part b is half of the dipolar principal value of largest size, so an axial tensor has a + 2b along its axis and a − b across it. At g = 2, 28.0 MHz splits a line by 1 mT. Vzz is the electric field gradient's principal value of largest size, and η is |Vxx − Vyy|/|Vzz|. In the methods other than HSE06, b and Vzz are from the principal values whose axes lie nearest to HSE06's. An atom's spin is the net spin, in electrons, of all the space that is nearer to it than to any other atom, so a vacancy's is shared among its neighbours. The parts by angular momentum are those within its PAW sphere, which misses much of a diffuse orbital and can take in some of a neighbour's. Places are in Å from the defect's middle. They and the axes are in the Cartesian frame of the primitive cell below. A small v is a vacancy.", "notes": ["The search met a lower state, at this charge or another, in which the host had rearranged further or another defect had formed. That state wasn't taken as a start.", "The quadrupole coupling of Al may be somewhat too small, through its PAW file."], "structure_in_HSE06": {"in_words": "One Al lies on a 6-fold site of Ti, with 6 O at 1.85 to 1.94 Å.", "atoms_as_element_x_y_z_spin": ["Al 0.00 0.00 0.00 -0.01", "O 0.00 -1.80 -0.42 0.00", "O 1.86 0.13 0.34 0.03", "O -1.86 0.13 0.35 0.03", "O 0.00 0.01 1.91 0.00", "O 0.00 0.13 -1.92 0.01", "O 0.00 1.93 -0.22 0.88"]}, "spin_on_all_atoms_by_element": {"HSE06": {"Al": -0.01, "O": 1.05, "Ti": -0.04}, "DD-PBE0": {"Al": -0.01, "O": 1.05, "Ti": -0.04}, "r²SCAN": {"Al": -0.01, "O": 1.06, "Ti": -0.05}, "PBEsol": {"Al": -0.01, "O": 1.05, "Ti": -0.05}}, "isotopes": {"²⁷Al": {"I": "5/2", "γ/2π_MHz/T": 11.103, "Q_barn": 0.1466, "natural_abundance_percent": 100.0, "tests_on_radicals": {"with s-like spin": {"all_electron_a_in_HSE06_MHz": 640, "VASP's_error_percent": {"HSE06": -1, "r²SCAN": -5, "PBEsol": 0}}, "with pure p spin": {"all_electron_a_in_HSE06_MHz": -118, "VASP's_error_percent": {"HSE06": 4, "r²SCAN": 11, "PBEsol": -4}}, "VASP's_error_in_b_in_HSE06_percent": 0}}, "¹⁷O": {"I": "5/2", "γ/2π_MHz/T": -5.774, "Q_barn": -0.0256, "natural_abundance_percent": 0.038, "tests_on_radicals": {"with s-like spin": {"all_electron_a_in_HSE06_MHz": -275, "VASP's_error_percent": {"HSE06": 3, "r²SCAN": 15, "PBEsol": 6}}, "with pure p spin": {"all_electron_a_in_HSE06_MHz": -58.8, "VASP's_error_percent": {"HSE06": 5, "r²SCAN": 69, "PBEsol": 19}}, "VASP's_error_in_b_in_HSE06_percent": 2}}, "⁴⁷Ti": {"I": "5/2", "γ/2π_MHz/T": -2.404, "Q_barn": 0.302, "natural_abundance_percent": 7.44, "tests_on_radicals": {"with pure d spin": {"all_electron_a_in_HSE06_MHz": 54.8, "VASP's_error_percent": {"HSE06": 21, "r²SCAN": -7}}, "with s-like spin": {"all_electron_a_in_HSE06_MHz": -40.1, "VASP's_error_percent": {"HSE06": -18, "r²SCAN": 28, "PBEsol": -20}}, "VASP's_error_in_b_in_HSE06_percent": 6}}}, "about_the_shells": "No symmetry was imposed on the runs. The approximate point group has those of the crystal's operations that keep the nearby atoms within 0.07 Å (0.2 Å in a flexible network, if its bonds match), and the main spins and their couplings within 15%, in HSE06 or on a mesh if one was run. Spins and tensors are averaged over it, since the supercell and its k-point often have less symmetry than the defect. Where they split like nuclei by more than that, the group found is too low. A shell is the nuclei of one element that lie about as far from the defect's middle and whose principal values match within about 5% of the largest, by symmetry or by chance. Its values are their mean, and its place, neighbours and axis are those of one of them. Only the defect's own atoms, those with the most spin and the most strongly coupled are given, and none that lies nearly as close to the defect's image in the next cell. The values are for one frozen structure, whose spin can be gathered on fewer atoms than ESR finds. A real centre that hops or tunnels between like distortions shows their average, and one on another of the host's sites may differ.", "approximate_point_group": "Cs", "shells": [{"nucleus": "²⁷Al", "count": 1, "role": "the defect's own", "place_Å": "0.00 0.00 0.00", "from_the_nearest_atom_with_the_most_spin_Å": 1.94, "neighbours": "6 O at 1.85 to 1.94 Å", "spin_on_each_atom": {"HSE06": -0.006, "DD-PBE0": -0.006, "r²SCAN": -0.007, "PBEsol": -0.006}, "spin_in_its_sphere_in_HSE06": {"s": -0.002, "p": -0.004, "d": -0.002}, "isotropic_a_MHz": {"HSE06": -17.1, "DD-PBE0": -16.7, "r²SCAN": -17.3, "PBEsol": -16.5}, "axial_b_MHz": {"HSE06": 1.13, "DD-PBE0": 1.08, "r²SCAN": 0.93, "PBEsol": 0.78}, "principal_values_in_HSE06_MHz": [-18.3, -18.1, -14.8], "axis_of_b_in_HSE06": "0.00 0.98 -0.19", "quadrupole_coupling_eQVzz/h_MHz": {"HSE06": 1.35, "DD-PBE0": 1.19, "r²SCAN": 1.08, "PBEsol": 0.82}, "η_in_HSE06": 0.74}, {"nucleus": "¹⁷O", "count": 1, "role": "the one with the most spin in HSE06", "place_Å": "0.00 1.93 -0.22", "neighbours": "1 Al at 1.94 Å and 2 Ti at 2.07 to 2.28 Å", "spin_on_each_atom": {"HSE06": 0.879, "DD-PBE0": 0.838, "r²SCAN": 0.811, "PBEsol": 0.67}, "spin_in_its_sphere_in_HSE06": {"s": 0.013, "p": 0.7}, "isotropic_a_MHz": {"HSE06": -50.7, "DD-PBE0": -42.9, "r²SCAN": -98.0, "PBEsol": -26.4}, "core's_part_of_a_in_HSE06_MHz": 111, "axial_b_MHz": {"HSE06": -129, "DD-PBE0": -124, "r²SCAN": -121, "PBEsol": -97.7}, "principal_values_in_HSE06_MHz": [-309, 79.1, 77.9], "axis_of_b_in_HSE06": "1.00 0.00 0.00", "quadrupole_coupling_eQVzz/h_MHz": {"HSE06": -14.4, "DD-PBE0": -13.6, "r²SCAN": -13.1, "PBEsol": -10.1}, "η_in_HSE06": 0.21}, {"nucleus": "¹⁷O", "count": 2, "place_Å": "1.87 3.81 0.39", "from_the_nearest_atom_with_the_most_spin_Å": 2.72, "neighbours": "3 Ti at 1.92 to 2.00 Å", "spin_on_each_atom": {"HSE06": 0.036, "DD-PBE0": 0.042, "r²SCAN": 0.046, "PBEsol": 0.06}, "spin_in_its_sphere_in_HSE06": {"s": 0.001, "p": 0.033}, "isotropic_a_MHz": {"HSE06": -8.49, "DD-PBE0": -7.94, "r²SCAN": -10.7, "PBEsol": -6.6}, "core's_part_of_a_in_HSE06_MHz": 5.25, "axial_b_MHz": {"HSE06": -6.33, "DD-PBE0": -7.26, "r²SCAN": -7.9, "PBEsol": -9.46}, "principal_values_in_HSE06_MHz": [-21.2, -2.24, -2.08], "axis_of_b_in_HSE06": "0.39 0.89 0.22", "quadrupole_coupling_eQVzz/h_MHz": {"HSE06": -1.18, "DD-PBE0": -1.1, "r²SCAN": -0.99, "PBEsol": -1.01}, "η_in_HSE06": 0.76}, {"nucleus": "¹⁷O", "count": 2, "place_Å": "1.86 0.13 0.34", "from_the_nearest_atom_with_the_most_spin_Å": 2.65, "neighbours": "2 Ti at 1.88 to 2.00 Å and 1 Al at 1.89 Å", "spin_on_each_atom": {"HSE06": 0.034, "DD-PBE0": 0.042, "r²SCAN": 0.048, "PBEsol": 0.068}, "spin_in_its_sphere_in_HSE06": {"s": 0.001, "p": 0.03}, "isotropic_a_MHz": {"HSE06": -8.72, "DD-PBE0": -8.26, "r²SCAN": -11.2, "PBEsol": -6.71}, "core's_part_of_a_in_HSE06_MHz": 4.89, "axial_b_MHz": {"HSE06": -6.03, "DD-PBE0": -7.24, "r²SCAN": -8.17, "PBEsol": -10.7}, "principal_values_in_HSE06_MHz": [-20.8, -2.78, -2.62], "axis_of_b_in_HSE06": "-0.44 0.87 -0.22", "quadrupole_coupling_eQVzz/h_MHz": {"HSE06": -1.23, "DD-PBE0": -1.16, "r²SCAN": -1.04, "PBEsol": -1.08}, "η_in_HSE06": 0.31}, {"nucleus": "⁴⁷Ti", "count": 1, "place_Å": "0.00 3.99 0.01", "from_the_nearest_atom_with_the_most_spin_Å": 2.07, "neighbours": "6 O at 1.84 to 2.07 Å", "spin_on_each_atom": {"HSE06": -0.024, "DD-PBE0": -0.024, "r²SCAN": -0.025, "PBEsol": -0.022}, "spin_in_its_sphere_in_HSE06": {"s": -0.001, "p": -0.003, "d": -0.023}, "isotropic_a_MHz": {"HSE06": 3.33, "DD-PBE0": 3.04, "r²SCAN": 4.92, "PBEsol": 2.67}, "core's_part_of_a_in_HSE06_MHz": -1.22, "axial_b_MHz": {"HSE06": -0.21, "DD-PBE0": -0.2, "r²SCAN": -0.24, "PBEsol": -0.15}, "principal_values_in_HSE06_MHz": [3.62, 3.46, 2.91], "axis_of_b_in_HSE06": "0.00 0.10 1.00", "quadrupole_coupling_eQVzz/h_MHz": {"HSE06": 18.6, "DD-PBE0": 18.0, "r²SCAN": 17.5, "PBEsol": 15.8}, "η_in_HSE06": 0.07}, {"nucleus": "⁴⁷Ti", "count": 1, "place_Å": "0.00 1.93 -2.50", "from_the_nearest_atom_with_the_most_spin_Å": 2.28, "neighbours": "6 O at 1.88 to 2.28 Å", "spin_on_each_atom": {"HSE06": -0.009, "DD-PBE0": -0.01, "r²SCAN": -0.011, "PBEsol": -0.01}, "spin_in_its_sphere_in_HSE06": {"s": -0.001, "p": -0.002, "d": -0.008}, "isotropic_a_MHz": {"HSE06": 1.78, "DD-PBE0": 1.66, "r²SCAN": 2.43, "PBEsol": 1.57}, "core's_part_of_a_in_HSE06_MHz": -0.47, "axial_b_MHz": {"HSE06": 0.04, "DD-PBE0": 0.03, "r²SCAN": 0.09, "PBEsol": 0.06}, "principal_values_in_HSE06_MHz": [1.86, 1.77, 1.71], "quadrupole_coupling_eQVzz/h_MHz": {"HSE06": 29.4, "DD-PBE0": 28.2, "r²SCAN": 28.1, "PBEsol": 23.7}, "η_in_HSE06": 0.02}], "agreement_between_methods": {"about": "Each is against HSE06. The overlap is 1 − Σ|s − s′|/Σ(|s| + |s′|) over all atoms, and is 1 where their spins are the same. The counts and the mean are over the shells above that have a principal value of 5 MHz or more in HSE06, and the mean is of the changes' sizes, in the principal value whose axis lies nearest to that of HSE06's largest.", "DD-PBE0": {"overlap_of_the_atoms'_spins": 0.96, "shells_with_the_same_sign_of_a": "4 of 4", "same_strongest_shell": true, "mean_change_in_the_largest_principal_value_percent": 6}, "r²SCAN": {"overlap_of_the_atoms'_spins": 0.93, "shells_with_the_same_sign_of_a": "4 of 4", "same_strongest_shell": true, "mean_change_in_the_largest_principal_value_percent": 17}, "PBEsol": {"overlap_of_the_atoms'_spins": 0.8, "shells_with_the_same_sign_of_a": "4 of 4", "same_strongest_shell": true, "mean_change_in_the_largest_principal_value_percent": 23}}, "host_crystal": {"space_group": "I4_1/amd", "primitive_cell_Å": ["-3.7775 0.0000 0.0000", "0.0000 -3.7775 0.0000", "1.8888 1.8888 4.7904"], "supercell_matrix": [[2, -1, 2], [1, -2, -2], [4, 1, 1]], "nearest_image_Å": 12.8}, "run_times": ["a rough start in PBEsol or PBEsol+U, an HSE06 relaxation, and the couplings in HSE06 and then in the three other methods, in VASP (162 atoms): 5,186 s on 16 vCPUs (Intel Xeon)."]}